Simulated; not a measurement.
{"material": "amorphous Co₈₀Nb₂₀", "nominal_atomic_percent": {"Co": 80.0, "Nb": 20.0}, "how_its_cells_were_made": "The learned potential PET-OMat-S 1.0 cooled 4 melts of about 100 atoms (starting temperature 1800 to 1900 K) at 14 to 46 K/ps, with its pressure corrected to DFT's, to 45% of their starting temperature, and then to 300 K in a few ps. VASP, in r²SCAN at one k-point, with collinear spin from a ferromagnetic start, then relaxed each glass's atoms and volume at 0 K. So fast a quench leaves more disorder than a real glass has, and the composition may really crystallise or unmix.", "cell": "Number 3 of 4. One cell's values scatter about the glass's.", "atoms_in_the_cell": {"Co": 80, "Nb": 20}, "structure": {"method": "A learned potential's quench, relaxed in r²SCAN by VASP.", "cubic_cell_side_angstrom": 10.705, "positions_angstrom": {"Co": [[5.94, 2.94, 4.83], [3.27, 2.41, 7.67], [2.79, 6.47, 2.36], [5.2, 4.03, 8.61], [2.86, 3.3, 9.94], [6.4, 0.05, 9.64], [5.64, 2.02, 7.16], [3.32, 7.04, 8.52], [7.16, 3.85, 6.97], [5.32, 6.28, 9.72], [4.46, 6.25, 4.71], [8.23, 10.35, 4.9], [6.36, 9.96, 3.01], [5.17, 8.56, 8.74], [9.76, 1.7, 4.69], [5.03, 6.1, 7.27], [6.74, 5.75, 5.69], [8.95, 5.39, 6.39], [9.34, 9.14, 7.54], [8.06, 5.23, 1.68], [2.34, 9.98, 6.19], [2.17, 1.11, 9.86], [1.16, 1.44, 5.83], [7.7, 1.79, 5.95], [4.93, 1.33, 3.28], [9.26, 4.35, 8.71], [10.53, 4.28, 4.67], [4.01, 10.41, 10.36], [7.07, 4.51, 10.36], [7.06, 7.49, 2.39], [2.06, 3.68, 5.93], [8.9, 7.83, 5.78], [10.17, 2.14, 9.52], [7.51, 6.91, 0.02], [1.09, 6.53, 9.19], [8.35, 1.51, 0.68], [4.8, 1.83, 9.58], [0.58, 5.15, 7.27], [7.29, 5.68, 8.4], [4.3, 9.85, 4.62], [9.19, 3.64, 0.34], [6.04, 0.76, 1.11], [0.06, 9.17, 1.87], [4.33, 8.29, 6.5], [1.11, 7.11, 0.78], [6.98, 7.66, 7.25], [9.31, 3.15, 2.66], [4.08, 10.17, 2.02], [2.32, 0.15, 3.86], [0.23, 6.56, 5.42], [9.41, 0.62, 6.92], [4.84, 3.96, 0.22], [2.51, 4.22, 1.52], [6.38, 5.15, 3.51], [3.49, 7.94, 0.28], [2.85, 4.78, 8.18], [2.68, 9.18, 8.69], [1.75, 0.37, 1.62], [1.7, 9.46, 10.68], [7.64, 8.61, 9.28], [8.12, 3.69, 4.55], [5.98, 0.5, 5.2], [9.39, 7.28, 1.56], [8.85, 8.76, 3.42], [7.6, 1.28, 3.29], [3.0, 5.72, 10.52], [0.81, 4.44, 10.15], [2.7, 6.1, 6.3], [10.58, 0.28, 0.06], [8.82, 0.07, 9.23], [3.67, 1.68, 5.37], [4.46, 4.07, 6.25], [2.25, 8.8, 2.27], [4.58, 8.08, 2.9], [9.64, 5.93, 10.4], [1.14, 2.98, 8.26], [0.68, 2.52, 0.94], [0.44, 7.32, 3.22], [9.42, 6.82, 8.12], [1.91, 5.3, 4.12]], "Nb": [[6.41, 8.13, 4.75], [0.19, 5.03, 2.03], [10.2, 8.53, 9.92], [5.16, 5.95, 1.58], [6.99, 10.18, 7.23], [6.54, 3.16, 1.97], [9.85, 3.02, 6.74], [4.17, 0.06, 7.59], [5.77, 8.75, 0.59], [4.0, 3.93, 3.57], [7.57, 2.32, 8.95], [8.26, 9.71, 1.07], [8.73, 6.15, 3.89], [10.1, 0.72, 2.53], [0.78, 0.18, 8.08], [3.59, 1.97, 1.31], [2.51, 7.95, 4.6], [0.04, 9.73, 4.99], [1.4, 2.6, 3.48], [1.01, 8.04, 7.19]]}}, "density": {"method": "The volume that VASP's r²SCAN gave after the learned potential's quench.", "known_error": "Against 31 measured amorphous metals it was 3% high on average, and its root-mean-square error in a change was 9%.", "g_per_cm3": 8.9}}